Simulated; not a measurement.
{"formula": "Zr12PtIn3", "space_group": "P4/mmm", "property": "orbital make-up of the electronic states", "method": {"name": "r²SCAN, with Löwdin's projections of the states", "program": "our DFT code", "known_error": "In our tests on 61 crystals, our DFT code and VASP agreed within 0.05 eV on a centre and 1 point on a share nine times in ten, but another choice of orbitals often changes a share by 10 to 60% of itself, and typically moves a centre by 0.1 eV, or by 0.3 for an early metal's d and 0.7 for a metal's p."}, "notes": ["Our DFT code projects the states on free atoms' orbitals, made orthogonal by Löwdin's method, and our own script averages over energy, so counts and shares are approximate.", "A shell's centre is the mean energy of the middle 80% of its filled states, over all its element's atoms, and its marks are the means around their 10% and 90% points. Its count includes its share of the bonds, so a formally empty shell has one too.", "Energies are from the Fermi level, and states are counted down to −12 eV, or −17 for Zr 4d, In 5s and In 5p. A shell may have gaps between its marks, so its centre is a mean and needn't be a level. Weight in a distant band can pull a mark far out, and the centre too.", "Densities of states are of both spins, and are converged to about 5%, except beside narrow peaks and in dips. Those at the Fermi level are averaged over about 0.1 eV, so beside a steep edge they take in its tail.", "The rest of the states lies in shells that aren't named, such as most elements' outer s, or in no orbital, as between the atoms. Most metals' empty p shells aren't projected on, so their neighbours' counts and shares take in part of that weight.", "These states are calculated without spin–orbit coupling, which would split In 5p and Pt 5d."], "structure": {"cell": {"a": 4.428, "c": 17.751}, "sites": [["Zr", "1a", 0, 0, 0], ["Zr", "1b", 0, 0, 0.5], ["Zr", "2g", 0, 0, 0.2447], ["Zr", "4i", 0, 0.5, 0.1181], ["Zr", "4i", 0, 0.5, 0.3737], ["Pt", "1c", 0.5, 0.5, 0], ["In", "1d", 0.5, 0.5, 0.5], ["In", "2h", 0.5, 0.5, 0.2449]], "relaxed_in": "r²SCAN", "starting_structure": "a calculated one from the Alexandria database"}, "values": {"filled_shells": {"Zr 4d": {"electrons_per_atom": 3.1, "centre_eV": -1.44, "lower_mark_eV": -3.7, "upper_mark_eV": -0.3}, "Pt 5d": {"electrons_per_atom": 8.9, "centre_eV": -3.43, "lower_mark_eV": -3.9, "upper_mark_eV": -1.7}, "In 5s": {"electrons_per_atom": 1.1, "centre_eV": -6.23, "lower_mark_eV": -7.1, "upper_mark_eV": -4.3}, "In 5p": {"electrons_per_atom": 2.5, "centre_eV": -2.25, "lower_mark_eV": -3.8, "upper_mark_eV": -0.8}}, "states_at_the_fermi_level_per_eV_per_atom": 1.01, "mean_states_per_eV_per_atom_in_ranges_from_the_fermi_level": {"−1.5 to 0 eV": 1.04, "−0.3 to 0 eV": 1.05, "0 to 0.3 eV": 0.81, "0 to 1.5 eV": 0.94}, "shares_at_the_fermi_level_percent": {"Zr 4d": 81, "In 5p": 4, "Pt 5d": 3, "the rest": 12}, "states_at_the_fermi_level_per_eV_per_atom_of_its_element": {"Zr 4d": 1.09, "Pt 5d": 0.41, "In 5s": 0.023, "In 5p": 0.23}}, "ground_state": {"method": "r²SCAN", "program": "our DFT code", "energy_above_hull_meV_per_atom": 54, "magnetic_order": "none"}, "notes_on_the_results": {"notes": ["Within 1.5 eV of the Fermi level the density of states, per eV and atom and averaged over about 0.1 eV, is highest (1.64) at +0.70 eV. It stays above half of that from +0.38 to +1.03 eV. Within 1.5 eV of the Fermi level it is lowest (0.42) at the upper end of that range."]}, "run_times": {"this_property": ["Our DFT code, r²SCAN single point with density of states (16 atoms, 192 k-points, 900-point k-mesh for the density of states): 46 s on 16 vCPUs (Intel Xeon)."]}}